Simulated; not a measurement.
{"formula": "C10H14O4Pd", "space_group": "P2_1/c", "property": "refractive index and optical absorption", "method": {"name": "r²SCAN+rVV10 by independent particles, moved to HSE06's gap, without excitons, local fields, phonons or spin–orbit coupling", "program": "dft", "known_error": "In our tests on three crystals of molecules or rare-gas atoms the refractive index was 6 to 9% too high, partly because their relaxed cells are denser than the measured ones."}, "notes": ["If this gap lies between the filled and the empty d levels of Pd, excitations within that shell can absorb light far below it.", "The onsets rest on HSE06's gap, which is too narrow in such crystals, and leave out excitons, which lower a real edge and so take back much of that error, or reverse it. In our two tests, that gap lay 0.3 and 0.4 eV above the measured edge of absorption.", "Coordinates of k are in the reciprocal axes of the conventional cell.", "The remaining notes are on the crystal's structure and ground state.", "In a crystal of molecules, the gap in r²SCAN+rVV10 was typically 35 to 45% narrower than by G₀W₀ in our tests."], "values": {"refractive_index_at_long_wavelengths": 1.79, "electronic_permittivity": 3.2, "refractive_index_at_589_nm": 1.83, "refractive_index_at_589_nm_by_polarisation": {"at 7° from c": 1.7, "along b": 1.84, "nearly perpendicular to the bc plane": 1.96}, "birefringence_at_long_wavelengths": 0.224, "birefringence_at_589_nm": 0.264, "abbe_number": 23, "onset_of_direct_absorption_at_1_per_μm_eV": 4.19, "onset_above_band_gap_eV": 0.36, "onset_of_direct_absorption_at_10_per_μm_eV": 4.34, "direct_absorption_at_589_nm_per_μm": 0, "efficiency_of_an_ideal_solar_cell_0.5_μm_thick_by_direct_absorption_percent": 0.0}, "structure": {"cell": {"a": 9.61, "b": 5.382, "c": 12.665, "beta": 129.17}, "sites": [["Pd", "2a", 0, 0, 0], ["H", "4e", 0.0552, 0.1592, 0.7152], ["H", "4e", 0.2903, 0.5043, 0.8759], ["H", "4e", 0.2629, 0.7411, 0.9581], ["H", "4e", 0.3749, 0.1934, 0.7574], ["H", "4e", 0.4101, 0.013, 0.5544], ["H", "4e", 0.3821, 0.0764, 0.8908], ["H", "4e", 0.4902, 0.5883, 0.3378], ["C", "4e", 0.0427, 0.5111, 0.1642], ["C", "4e", 0.1315, 0.101, 0.4328], ["C", "4e", 0.2014, 0.6125, 0.2], ["C", "4e", 0.2837, 0.542, 0.9576], ["C", "4e", 0.3738, 0.0226, 0.8038], ["O", "4e", 0.177, 0.2023, 0.0044], ["O", "4e", 0.2148, 0.6917, 0.6501]], "relaxed_in": "r²SCAN+rVV10", "starting_structure": "a measured one from the Crystallography Open Database"}, "ground_state": {"method": "r²SCAN+rVV10", "program": "dft", "energy_above_hull_meV_per_atom": 179, "magnetic_order": "none"}, "notes_on_the_results": {"notes": ["Every transition is moved up by 1.28 eV, which makes the least direct gap 3.84 eV, as in HSE06. That is also its band gap.", "The transition across r²SCAN+rVV10's least direct gap, at the zone-boundary point k = (0, 0.5, 0), is weak: its Kane energy 2|p|²/m is 0.01 eV, as a mean over polarisations. Several states lie at each end, and the Kane energy is summed over those at one end. The first transition at that point whose mean Kane energy is 1 eV or more lies 1.44 eV higher.", "Direct absorption that is under 1 per μm, but can still matter in a thick piece, begins at the least direct gap of 3.84 eV.", "Some polarisation reaches 1 per μm at 4.18 eV, and at 4.97 eV all of them do, a spread of 0.79 eV. The first polarisation lies nearly perpendicular to the bc plane and the last at 7° from c, 90° apart.", "Up to 11 eV, the mean ε₂, smoothed by 0.1 eV, has 5 peaks, of which the lowest in energy and the most prominent are 1.5 at 4.5 eV, 7.2 at 5.6 eV, 5.2 at 6.2 eV and 2.7 at 8.4 eV.", "The remaining notes are on the crystal's structure and ground state.", "Its volume ends 5% smaller and its cell's c ends 7% shorter than in the measured structure from which it began. The calculation leaves out thermal and zero-point expansion."]}, "run_times": {"this_property": ["HSE06 single point with band energies (58 atoms, 30 k-points, bands at 10 k-points): 47 s on 32 vCPUs (Intel Xeon).", "r²SCAN+rVV10 single point with independent-particle optics (58 atoms, 36 k-points, 18-point k-mesh for the optics, 236 bands, k·p interpolation between the k-points): 61 s on 16 vCPUs (Intel Xeon).", "r²SCAN+rVV10 single point with independent-particle optics (58 atoms, 36 k-points, 1 k-point for the optics, 89 empty bands): 22 s on 16 vCPUs (AMD EPYC).", "Together these used 47 vCPU-minutes."]}}